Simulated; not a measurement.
{"series": "Crystals in Fm-3m with 12 B and 1 X in the primitive cell: Hall coefficients", "what_changes": "the element X, and at times its site or the structure's type", "about": "These values are gathered from the members' own records, and the series may have further members that aren't given here. A pair of members is compared in the methods that have both. The methods disagree on it if two put it in opposite orders, each by more than any stated margin, and it's otherwise too close to tell if one is within that margin. Signs are counted likewise. A percentage is null where the mean size is within the margin. Agreement between methods doesn't show that they're right.", "quantities": [{"quantity": "the mean weak-field Hall coefficient at 295 K, for equal mean free paths, in 1e-10 m³/C", "methods_and_checks": ["Plane-wave PAW DFT, on perfect crystals at zero pressure, some of which may really be disordered, or stable only at another pressure or temperature. The main method is r²SCAN. Every method takes the main one's 0 K lattice. The transport is semiclassical, and the scattering isn't calculated: all states are assumed to have equal paths. The mean is a third of the Hall tensor's trace, and is negative for electrons. Our Hall coefficients missed their lab check, which was fixed beforehand for equal paths. In 15 nonmagnetic compounds at room temperature, two of them silicides and none an aluminide, the main method's differed from the measured ones by a median 59%, with one sign wrong, and 5 of 14 elements' signs were wrong too. For equal times the compounds' differed by 57%, with no sign wrong. With the phonons' own scattering they differed by 39%, with no sign wrong, in the 14 that gave a value. Most of the measurements are of films or were read off figures, and three doubtful ones were left out. Other studies of three of our worst misses, which we looked for only afterwards, differ from those used by up to tenfold and lie nearer to ours, so these figures may overstate our errors up to twofold."], "members": [{"member": "YB12 (Fm-3m)", "r²SCAN": -4.75, "PBEsol": -4.75, "LAK": -4.74, "HSE06": -4.75, "r²SCAN with spin–orbit coupling": -4.75}, {"member": "ZrB12 (Fm-3m)", "note": "In HSE06 the program warned of a possible lower state, with a gap or unpaired spins, though true metals can get that warning too. None was searched for.", "r²SCAN": -2.3, "PBEsol": -2.3, "LAK": -2.3, "HSE06": -2.3, "r²SCAN with spin–orbit coupling": -2.3}, {"member": "LuB12 (Fm-3m)", "r²SCAN": -4.66, "PBEsol": -4.66, "LAK": -4.65, "HSE06": -4.66, "r²SCAN with spin–orbit coupling": -4.66}, {"member": "HfB12 (Fm-3m)", "note": "In HSE06 the program warned of a possible lower state, with a gap or unpaired spins, though true metals can get that warning too. None was searched for.", "r²SCAN": -2.28, "PBEsol": -2.28, "LAK": -2.28, "HSE06": -2.28, "r²SCAN with spin–orbit coupling": -2.28}], "agreement": {"margin": 0.05, "all methods": {"on_each_member's_sign": {"agree": 4, "disagree": 0}, "on_each_pair's_order": {"agree": 5, "disagree": 0, "too_close_to_tell": 1}}, "PBEsol against r²SCAN": {"on_each_member's_sign": {"agree": 4, "disagree": 0}, "on_each_pair's_order": {"agree": 5, "disagree": 0, "too_close_to_tell": 1}, "mean_difference": 0.0, "mean_absolute_difference_as_percent_of_the_mean_size": 0.0, "mean_absolute_difference_in_changes_between_members_as_percent_of_their_mean_size": 0.0}, "LAK against r²SCAN": {"on_each_member's_sign": {"agree": 4, "disagree": 0}, "on_each_pair's_order": {"agree": 5, "disagree": 0, "too_close_to_tell": 1}, "mean_difference": 0.005, "mean_absolute_difference_as_percent_of_the_mean_size": 0.1, "mean_absolute_difference_in_changes_between_members_as_percent_of_their_mean_size": 0.4}, "HSE06 against r²SCAN": {"on_each_member's_sign": {"agree": 4, "disagree": 0}, "on_each_pair's_order": {"agree": 5, "disagree": 0, "too_close_to_tell": 1}, "mean_difference": 0.0, "mean_absolute_difference_as_percent_of_the_mean_size": 0.0, "mean_absolute_difference_in_changes_between_members_as_percent_of_their_mean_size": 0.0}, "r²SCAN with spin–orbit coupling against r²SCAN": {"on_each_member's_sign": {"agree": 4, "disagree": 0}, "on_each_pair's_order": {"agree": 5, "disagree": 0, "too_close_to_tell": 1}, "mean_difference": 0.0, "mean_absolute_difference_as_percent_of_the_mean_size": 0.0, "mean_absolute_difference_in_changes_between_members_as_percent_of_their_mean_size": 0.0}}}, {"quantity": "the mean weak-field Hall coefficient at 295 K, for equal relaxation times, in 1e-10 m³/C", "methods_and_checks": ["Plane-wave PAW DFT, on perfect crystals at zero pressure, some of which may really be disordered, or stable only at another pressure or temperature. The main method is r²SCAN. Every method takes the main one's 0 K lattice. The transport is semiclassical, and the scattering isn't calculated: all states are assumed to have equal times. The mean is a third of the Hall tensor's trace, and is negative for electrons. Our Hall coefficients missed their lab check, which was fixed beforehand for equal paths. In 15 nonmagnetic compounds at room temperature, two of them silicides and none an aluminide, the main method's differed from the measured ones by a median 59%, with one sign wrong, and 5 of 14 elements' signs were wrong too. For equal times the compounds' differed by 57%, with no sign wrong. With the phonons' own scattering they differed by 39%, with no sign wrong, in the 14 that gave a value. Most of the measurements are of films or were read off figures, and three doubtful ones were left out. Other studies of three of our worst misses, which we looked for only afterwards, differ from those used by up to tenfold and lie nearer to ours, so these figures may overstate our errors up to twofold."], "members": [{"member": "YB12 (Fm-3m)", "r²SCAN": -4.53, "PBEsol": -4.53, "LAK": -4.53, "HSE06": -4.56, "r²SCAN with spin–orbit coupling": -4.53}, {"member": "ZrB12 (Fm-3m)", "note": "In HSE06 the program warned of a possible lower state, with a gap or unpaired spins, though true metals can get that warning too. None was searched for.", "r²SCAN": -2.43, "PBEsol": -2.44, "LAK": -2.42, "HSE06": -2.42, "r²SCAN with spin–orbit coupling": -2.43}, {"member": "LuB12 (Fm-3m)", "r²SCAN": -4.45, "PBEsol": -4.45, "LAK": -4.45, "HSE06": -4.47, "r²SCAN with spin–orbit coupling": -4.45}, {"member": "HfB12 (Fm-3m)", "note": "In HSE06 the program warned of a possible lower state, with a gap or unpaired spins, though true metals can get that warning too. None was searched for.", "r²SCAN": -2.42, "PBEsol": -2.43, "LAK": -2.42, "HSE06": -2.42, "r²SCAN with spin–orbit coupling": -2.43}], "agreement": {"margin": 0.05, "all methods": {"on_each_member's_sign": {"agree": 4, "disagree": 0}, "on_each_pair's_order": {"agree": 5, "disagree": 0, "too_close_to_tell": 1}}, "PBEsol against r²SCAN": {"on_each_member's_sign": {"agree": 4, "disagree": 0}, "on_each_pair's_order": {"agree": 5, "disagree": 0, "too_close_to_tell": 1}, "mean_difference": -0.005, "mean_absolute_difference_as_percent_of_the_mean_size": 0.1, "mean_absolute_difference_in_changes_between_members_as_percent_of_their_mean_size": 0.5}, "LAK against r²SCAN": {"on_each_member's_sign": {"agree": 4, "disagree": 0}, "on_each_pair's_order": {"agree": 5, "disagree": 0, "too_close_to_tell": 1}, "mean_difference": 0.0025, "mean_absolute_difference_as_percent_of_the_mean_size": 0.1, "mean_absolute_difference_in_changes_between_members_as_percent_of_their_mean_size": 0.4}, "HSE06 against r²SCAN": {"on_each_member's_sign": {"agree": 4, "disagree": 0}, "on_each_pair's_order": {"agree": 5, "disagree": 0, "too_close_to_tell": 1}, "mean_difference": -0.01, "mean_absolute_difference_as_percent_of_the_mean_size": 0.4, "mean_absolute_difference_in_changes_between_members_as_percent_of_their_mean_size": 1.7}, "r²SCAN with spin–orbit coupling against r²SCAN": {"on_each_member's_sign": {"agree": 4, "disagree": 0}, "on_each_pair's_order": {"agree": 5, "disagree": 0, "too_close_to_tell": 1}, "mean_difference": -0.0025, "mean_absolute_difference_as_percent_of_the_mean_size": 0.1, "mean_absolute_difference_in_changes_between_members_as_percent_of_their_mean_size": 0.4}}}, {"quantity": "the transverse magnetoresistance at 295 K, in 10 T and for a path of 10 nm, in %", "methods_and_checks": ["Plane-wave PAW DFT, on perfect crystals at zero pressure, some of which may really be disordered, or stable only at another pressure or temperature. The main method is r²SCAN. Every method takes the main one's 0 K lattice. The transport is semiclassical, and the scattering isn't calculated: all states are assumed to have equal paths. It's a mean over three axes at right angles, and has no lab check."], "members": [{"member": "YB12 (Fm-3m)", "r²SCAN": 0.32, "PBEsol": 0.33, "LAK": 0.31, "HSE06": 0.31, "r²SCAN with spin–orbit coupling": 0.32}, {"member": "ZrB12 (Fm-3m)", "note": "In HSE06 the program warned of a possible lower state, with a gap or unpaired spins, though true metals can get that warning too. None was searched for.", "r²SCAN": 0.27, "PBEsol": 0.27, "LAK": 0.26, "HSE06": 0.26, "r²SCAN with spin–orbit coupling": 0.26}, {"member": "LuB12 (Fm-3m)", "r²SCAN": 0.32, "PBEsol": 0.33, "LAK": 0.32, "HSE06": 0.31, "r²SCAN with spin–orbit coupling": 0.31}, {"member": "HfB12 (Fm-3m)", "note": "In HSE06 the program warned of a possible lower state, with a gap or unpaired spins, though true metals can get that warning too. None was searched for.", "r²SCAN": 0.27, "PBEsol": 0.28, "LAK": 0.27, "HSE06": 0.26, "r²SCAN with spin–orbit coupling": 0.25}], "agreement": {"margin": 0.01, "all methods": {"on_each_member's_sign": {"agree": 4, "disagree": 0}, "on_each_pair's_order": {"agree": 4, "disagree": 0, "too_close_to_tell": 2}}, "PBEsol against r²SCAN": {"on_each_member's_sign": {"agree": 4, "disagree": 0}, "on_each_pair's_order": {"agree": 4, "disagree": 0, "too_close_to_tell": 2}, "mean_difference": 0.0075, "mean_absolute_difference_as_percent_of_the_mean_size": 2.5, "mean_absolute_difference_in_changes_between_members_as_percent_of_their_mean_size": 15.0}, "LAK against r²SCAN": {"on_each_member's_sign": {"agree": 4, "disagree": 0}, "on_each_pair's_order": {"agree": 4, "disagree": 0, "too_close_to_tell": 2}, "mean_difference": -0.005, "mean_absolute_difference_as_percent_of_the_mean_size": 1.7, "mean_absolute_difference_in_changes_between_members_as_percent_of_their_mean_size": 20.0}, "HSE06 against r²SCAN": {"on_each_member's_sign": {"agree": 4, "disagree": 0}, "on_each_pair's_order": {"agree": 4, "disagree": 0, "too_close_to_tell": 2}, "mean_difference": -0.01, "mean_absolute_difference_as_percent_of_the_mean_size": 3.4, "mean_absolute_difference_in_changes_between_members_as_percent_of_their_mean_size": 0.0}, "r²SCAN with spin–orbit coupling against r²SCAN": {"on_each_member's_sign": {"agree": 4, "disagree": 0}, "on_each_pair's_order": {"agree": 4, "disagree": 0, "too_close_to_tell": 2}, "mean_difference": -0.01, "mean_absolute_difference_as_percent_of_the_mean_size": 3.4, "mean_absolute_difference_in_changes_between_members_as_percent_of_their_mean_size": 30.0}}}]}